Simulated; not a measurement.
{"formula": "BiInO3", "space_group": "C2/c", "property": "surface energy and band edges", "of": {"face": "(1 1 0)", "terminations": ["O, with Bi at 0.31 Å beneath it as cut", "In, with O at 0.63 Å beneath it as cut"]}, "method": {"name": "r²SCAN on a slab", "program": "dft"}, "notes": ["The slab's two sides differ, so its energy and stress are their means, and any pair of numbers is in the order of the terminations.", "The slab is bare and stoichiometric. A learned potential (PET-OMat) chose its cut.", "The values leave out spin–orbit coupling.", "The remaining notes are on the crystal's structure and ground state.", "With spin–orbit coupling a gap in r²SCAN is usually too narrow, so it needn't be nearer the real one than the gap without."], "caution": "Some of these results are doubtful; see the notes after them.", "structure": {"cell": {"a": 10.071, "b": 5.975, "c": 10.284, "beta": 108.75}, "sites": [["Bi", "8f", 0.1358, 0.1796, 0.6345], ["In", "4c", 0.25, 0.25, 0], ["In", "4e", 0, 0.2477, 0.25], ["O", "8f", 0.0799, 0.1714, 0.081], ["O", "8f", 0.1489, 0.0361, 0.8307], ["O", "8f", 0.1651, 0.4586, 0.3674]], "relaxed_in": "r²SCAN", "starting_structure": "a calculated one from the Alexandria database", "slab": {"atoms": 80, "thickness_A": 20.3, "surface_cell": {"a": 5.85, "b": 10.33, "gamma": 107.0}}}, "values": {"mean_surface_energy_J_per_m2": null, "ionisation_energy_eV": null, "electron_affinity_eV": null}, "ground_state": {"method": "r²SCAN", "program": "dft", "energy_above_hull_meV_per_atom": 30, "magnetic_order": "none"}, "notes_on_the_results": {"notes": ["As cut, the slab has an electric field inside, from a polar cut or from charge that passes between its sides, and it wasn't relaxed. Another termination of this face needn't have one. Such a field tilts a slab's levels, and makes its energy depend on its thickness. So its figures are unreliable, and none is given as a value.", "The cut breaks 8.6 In–O (2.13 to 2.21 Å) bonds per nm², besides 3.5 Bi–O (2.98 Å) contacts, for the two new faces together.", "The remaining notes are on the crystal's structure and ground state.", "The crystal's relaxation began in space group Cc with 20 atoms in the primitive cell, and ended within 0.03 Å of the higher symmetry of space group C2/c.", "Without spin–orbit coupling, a wide gap in r²SCAN of an oxide of Bi is typically within about 10% of the measured edge of absorption."], "on_the_method": {"known_error": "None applies, since it gives no value."}}, "run_times": {"this_property": ["The learned potential PET-OMat, first guess at the structure, which DFT may not use (20 atoms): 9 s on 4 vCPUs (AMD EPYC).", "The learned potential PET-OMat, screening and relaxations of candidate slabs, 4 runs: from 4.2 min (at most 200 atoms, 1 face) to 13 min (at most 128 atoms, 15 faces) on 16 vCPUs (AMD EPYC), summing to 27 min.", "r²SCAN relaxation in a fixed cell, 9 runs (cell with vacuum): from 27 s (60 atoms, 6 k-points, 7 steps) to 5.6 min (160 atoms, 4 k-points, 7 steps) on 16 vCPUs, summing to 16 min.", "r²SCAN single point, 17 runs: from 11 s (60 atoms, 6 k-points, cell with vacuum) to 17 min (80 atoms, 60 k-points, cell with vacuum) on 16 vCPUs, summing to 32 min.", "r²SCAN single point, 4 runs: from 26 s (20 atoms, 40 k-points) to 39 s (40 atoms, 20 k-points) on 4 vCPUs (Intel Xeon), summing to 2.2 min.", "r²SCAN single point with band energies, 4 runs (cell with vacuum): from 87 s (100 atoms, 8 k-points, bands at 22 k-points) to 3.5 min (160 atoms, 4 k-points, bands at 14 k-points) on 16 vCPUs, summing to 10 min.", "r²SCAN single point with band energies, 2 runs (20 atoms, 24 k-points, bands at 1 k-point): 18 s each on 4 vCPUs (Intel Xeon).", "HSE06 single point with band energies (20 atoms, 24 k-points, bands at 5 k-points): 32 s on 16 vCPUs (AMD EPYC).", "HSE06 single point, 4 runs (cell with vacuum): from 99 s (60 atoms, 6 k-points) to 5.5 min (120 atoms, 4 k-points) on 16 vCPUs, summing to 13 min.", "Together these used 26 vCPU-hours.", "These runs were for 6 cuts of its faces together."]}}